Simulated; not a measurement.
{"formula": "AcRuOsSi2", "space_group": "I-4m2", "property": "Bader charges", "method": {"name": "r²SCAN, with Bader's analysis of the density", "program": "our DFT code", "known_error": "In our tests on over 100 crystals, our DFT code's and VASP's mean charges of an element differed by 0.01 e in the median, and by about 0.3 e at most, in perchlorates, where our DFT code's match a calculation with all the electrons."}, "notes": ["A Bader charge is not an oxidation state: in a salt it's usually smaller, and in an alloy it also counts how the atoms share the space.", "Our own script averages the atoms' charges, and gives any maximum of the density on a bond between two like atoms of a non-metal or metalloid to those atoms.", "Electrons between the atoms, as in an electride, count as an atom's unless the density has a maximum there.", "The values leave out spin–orbit coupling."], "values": {"mean_charges_e": {"Ac": 1.75, "Ru": -0.94, "Os": -1.6, "Si": 0.39}, "mean_basin_volumes_Å3": {"Ac": 23.3, "Ru": 19.4, "Os": 22.8, "Si": 14.8}}, "structure": {"cell": {"a": 4.267, "c": 10.445}, "sites": [["Ac", "2a", 0, 0, 0], ["Ru", "2c", 0, 0.5, 0.25], ["Os", "2d", 0, 0.5, 0.75], ["Si", "4e", 0, 0, 0.3519]], "relaxed_in": "r²SCAN", "starting_structure": "a calculated one from the Alexandria database"}, "ground_state": {"method": "r²SCAN", "program": "our DFT code", "energy_above_hull_meV_per_atom": 0, "magnetic_order": "none"}, "run_times": {"this_property": ["Our DFT code, r²SCAN single point with Bader charges (5 atoms, 972 k-points): 16 s on 4 vCPUs (AMD EPYC)."]}}